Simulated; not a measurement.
{"formula": "ScNiZn2", "space_group": "F-43m", "property": "plasma frequency and Fermi velocity", "method": {"name": "r²SCAN", "program": "The DFT code and BoltzTraP2 26.3.1", "known_error": "In our tests on 28 metals, its plasma frequencies missed the measured ones by 13% in the median and were mostly too high, most of all in the magnets Fe and FeSn, at 1.7 and 2.6 times the measured."}, "notes": ["BoltzTraP2 interpolated the bands from 120 irreducible k-points. The sums over the Fermi surface are at 300 K, without spin–orbit coupling. The plasma frequency is Drude's, unscreened. All electrons are taken to have one mean free path λ, which isn't calculated. Correlations that make electrons heavier are left out."], "caution": "The crystal's structure or ground state is in some doubt; see the notes after the results.", "values": {"plasma_frequency_eV": 5.29, "rms_fermi_velocity_1e5_m_per_s": 5.16, "resistivity_times_mean_free_path_1e-16_ohm_m2": 9.5}, "structure": {"cell": {"a": 6.14}, "sites": [["Sc", "4a", 0, 0, 0], ["Ni", "4c", 0.25, 0.25, 0.25], ["Zn", "4b", 0.5, 0.5, 0.5], ["Zn", "4d", 0.75, 0.75, 0.75]], "relaxed_in": "r²SCAN", "starting_structure": "a calculated one from the Open Quantum Materials Database"}, "ground_state": {"method": "r²SCAN", "program": "dft", "energy_above_hull_meV_per_atom": 89, "magnetic_order": "none"}, "notes_on_the_results": {"notes": ["On their own k-mesh, these sums have 0.58 states per eV and atom at the Fermi level.", "The remaining notes are on the crystal's structure and ground state.", "Another structure of this formula, one from OQMD in space group Cmcm, lies 79 meV per atom below the crystal."]}, "run_times": {"this_property": ["r²SCAN single point with band energies, 3 runs (4 atoms, 9×9×9 k-mesh): from 8 s (bands at 56 k-points) to 19 s (bands at 320 k-points) on 4 vCPUs (Intel Xeon), summing to 37 s.", "BoltzTraP2, band interpolation and Boltzmann transport, 2 runs (4 atoms, 4 bands): 9 s (56 irreducible k-points) and 10 s (120 irreducible k-points) on 4 vCPUs (Intel Xeon).", "Together these used 3.7 vCPU-minutes."]}}